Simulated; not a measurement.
{"formula": "LaAu2Bi", "space_group": "P6_3/mmc", "property": "relaxed structure and formation energy", "method": {"name": "r²SCAN+rVV10", "program": "our DFT code"}, "notes": ["A learned potential took the relaxation's first steps, and DFT finished it. No distortion of lower symmetry was looked for, except any that an order of spins or orbitals brings, so the crystal may be unstable against one.", "The values with spin–orbit coupling rest on a further run, with no atom moved. All the others leave it out. In our tests on six compounds, our DFT code and VASP differed by 0.01 eV per atom on average in the coupling's effect on the formation energy.", "The hull is built from a list of measured and predicted phases of these elements, in the same method. Most of those were relaxed by a learned potential and then loosely by DFT, which in a few left the potential's cell as it was.", "In our tests the cohesive energies of 22 transition metals missed by 0.4 eV per atom on average, and a compound carries its elements' errors in proportion.", "Without spin–orbit coupling, which lowers free atoms of Tl, Pb, Bi and Po, the cohesive energy is too high.", "The states at the Fermi level are averaged over about 0.1 eV.", "The formation energy is relative to double hcp La, fcc Au and rhombohedral Bi."], "structure": {"cell": {"a": 4.912, "c": 9.534}, "sites": [["La", "2c", "1/3", "2/3", 0.25], ["Au", "4f", "1/3", "2/3", 0.604], ["Bi", "2a", 0, 0, 0]], "relaxed_in": "r²SCAN+rVV10", "before_relaxation": {"source": "a calculated one from the Open Quantum Materials Database", "space_group": "P6_3/mmc", "cell": {"a": 4.984, "c": 9.521}, "sites": [["La", "2c", "1/3", "2/3", 0.25], ["Au", "4f", "1/3", "2/3", 0.6026], ["Bi", "2a", 0, 0, 0]]}}, "values": {"formation_energy_eV_per_atom": -0.783, "energy_above_hull_meV_per_atom": 13, "cohesive_energy_eV_per_atom": 4.38, "band_gap_eV": 0.0, "states_at_fermi_level_per_eV_per_atom": 0.24, "unenhanced_sommerfeld_coefficient_mJ_per_K2_per_mol_of_atoms": 0.57, "density_g_per_cm3": 12.37, "volume_Å3_per_atom": 24.9, "magnetic_order": "none", "formation_energy_with_spin_orbit_eV_per_atom": -0.764, "band_gap_with_spin_orbit_eV": 0.0, "states_at_fermi_level_with_spin_orbit_per_eV_per_atom": 0.25, "dimensions_of_bonding": 3, "is_polar": false, "nearest_neighbours_Å": {"Au–Au": 2.78, "Au–Bi": 3.0, "La–Au": 3.16}, "neighbours": {"La": "8 Au (6 at 3.16 and 2 at 3.37 Å) and 6 Bi at 3.70 Å", "Au": "4 Au (1 at 2.78 and 3 at 3.46 Å), 3 Bi at 3.00 Å and 4 La (3 at 3.16 and 1 at 3.37 Å)", "Bi": "6 Au at 3.00 Å and 6 La at 3.70 Å"}, "lowest_mixture_of_other_formulas": [{"formula": "La3Au3Bi4", "space_group": "I-43d", "share_of_atoms": 0.625, "formation_energy_eV_per_atom": -0.946, "structure_is_from": "the Materials Project"}, {"formula": "LaAu6", "space_group": "C2/c", "share_of_atoms": 0.252, "formation_energy_eV_per_atom": -0.471, "structure_is_by_analogy": true}, {"formula": "La14Au51", "space_group": "P-6", "share_of_atoms": 0.123, "formation_energy_eV_per_atom": -0.695, "structure_is_from": "the Materials Project"}], "energy_above_that_mixture_meV_per_atom": 13}, "notes_on_the_results": {"notes": ["An estimate puts this formula's other structure higher. It rests on a stored DFT result in our DFT code's r²SCAN, shifted by a fit to the scale of our DFT code's r²SCAN+rVV10. Only the shift depends on a structure that a learned potential relaxed. The nearest is in space group Fm-3m, and is estimated to lie about 80 meV per atom higher.", "The relaxed crystal is itself among the listed phases, one from OQMD.", "No lower state came from starting with parallel spins.", "Its electrons could fill whole bands, but these overlap the next by at least 0.71 eV."], "on_the_method": {"known_error": "On compounds with a large volume per atom in our tests, it missed measured formation enthalpies by 0.06 eV per atom and volumes by 1.7% on average. Its competing phases and elements may have used any of our builds. Put on one zero, their energies agreed within 0.13 meV per atom in nine of ten, but about one magnetic run in fifty ended in another state."}}, "run_times": {"relaxation_and_ground_state": ["The learned potential PET-MAD, first guess at the structure, which DFT may not use (8 atoms): 10 s on 4 vCPUs (Intel Xeon).", "Our DFT code, r²SCAN+rVV10 single point, 5 runs (8 atoms): from 8 s (196 k-points, light settings) to 16 s (600 k-points) on 4 vCPUs (AMD EPYC), summing to 56 s.", "Our DFT code, r²SCAN+rVV10 relaxation (8 atoms, 256 k-points, 4 steps): 10 s on 16 vCPUs (AMD EPYC).", "Our DFT code, r²SCAN+rVV10 single point with band energies (8 atoms, 256 k-points, bands at 114 k-points): 9 s on 16 vCPUs (AMD EPYC).", "Our DFT code, r²SCAN+rVV10 single point with density of states (8 atoms, 108 k-points, 864-point k-mesh for the density of states): 16 s on 4 vCPUs (AMD EPYC).", "Our DFT code, r²SCAN+rVV10+SOC single point with density of states (8 atoms, 108 k-points, 864-point k-mesh for the density of states): 19 s on 16 vCPUs (AMD EPYC).", "Together these used 16 vCPU-minutes."]}}